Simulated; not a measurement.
{"formula": "Mg3Pd7", "space_group": "C2/m", "property": "orbital make-up of the electronic states", "method": {"name": "r²SCAN, with Löwdin's projections of the states", "program": "our DFT code", "known_error": "In our tests on 61 crystals, our DFT code and VASP agreed within 0.05 eV on a centre and 1 point on a share nine times in ten, but another choice of orbitals often changes a share by 10 to 60% of itself, and typically moves a centre by 0.1 eV, or by 0.3 for an early metal's d and 0.7 for a metal's p."}, "notes": ["Our DFT code projects the states on free atoms' orbitals, made orthogonal by Löwdin's method, and our own script averages over energy, so counts and shares are approximate.", "A shell's centre is the mean energy of the middle 80% of its filled states, over all its element's atoms, and its marks are the means around their 10% and 90% points. Its count includes its share of the bonds, so a formally empty shell has one too.", "Energies are from the Fermi level, and states are counted down to −12 eV. A shell may have gaps between its marks, so its centre is a mean and needn't be a level. Weight in a distant band can pull a mark far out, and the centre too.", "Densities of states are of both spins, and are converged to about 5%, except beside narrow peaks and in dips. Those at the Fermi level are averaged over about 0.1 eV, so beside a steep edge they take in its tail.", "The rest of the states lies in shells that aren't named, such as most elements' outer s, or in no orbital, as between the atoms. Most metals' empty p shells aren't projected on, so their neighbours' counts and shares take in part of that weight."], "structure": {"cell": {"a": 14.183, "b": 4.042, "c": 5.519, "beta": 104.95}, "sites": [["Mg", "2a", 0, 0, 0], ["Mg", "4i", 0.1932, 0, 0.6209], ["Pd", "2c", 0, 0, 0.5], ["Pd", "4i", 0.2028, 0, 0.1199], ["Pd", "4i", 0.3947, 0, 0.6818], ["Pd", "4i", 0.4017, 0, 0.1837]], "relaxed_in": "r²SCAN", "starting_structure": "a calculated one from the Alexandria database"}, "values": {"filled_shells": {"Pd 4d": {"electrons_per_atom": 9.5, "centre_eV": -2.49, "lower_mark_eV": -4.2, "upper_mark_eV": -0.8}}, "states_at_the_fermi_level_per_eV_per_atom": 0.59, "mean_states_per_eV_per_atom_in_ranges_from_the_fermi_level": {"−1.5 to 0 eV": 1.29, "−0.3 to 0 eV": 0.83, "0 to 0.3 eV": 0.36, "0 to 1.5 eV": 0.27}, "shares_at_the_fermi_level_percent": {"Pd 4d": 77, "the rest": 23}, "states_at_the_fermi_level_per_eV_per_atom_of_its_element": {"Pd 4d": 0.65}}, "ground_state": {"method": "r²SCAN", "program": "our DFT code", "energy_above_hull_meV_per_atom": 9, "magnetic_order": "none"}, "notes_on_the_results": {"notes": ["Within 1.5 eV of the Fermi level the density of states, per eV and atom and averaged over about 0.1 eV, is highest (2.04) at the lower end of that range. Within 1.5 eV of the Fermi level it is lowest (0.22) at +1.30 eV."]}, "run_times": {"this_property": ["Our DFT code, r²SCAN single point with density of states (10 atoms, 567 k-points, 3,757-point k-mesh for the density of states): 64 s on 16 vCPUs (AMD EPYC)."]}}